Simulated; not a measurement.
{"material": "amorphous SiO₂/largely crystalline HfO₂ with an oxide layer of 50% Ga and 50% Sn, at 3.6×10¹⁴ cations/cm²", "family": "thinner and thicker dipole layers between amorphous silica and largely crystalline hafnia", "design": {"dopant": "Sn", "codopant": "Ga", "share": 50, "cations": 4}, "added_cations_1e14_per_cm2": {"Ga": 1.81, "Sn": 1.81}, "method": "Learned potentials made this structure. NEP89 quenched the two films, and PET-MAD relaxed them, and then, with every mass set to 25 u, melted the middle of the stack at 5000 K, held it at 3200 K for 4.5 ps, cooled it to 1400 K in 9 ps and then to 100 K, and relaxed it. r²SCAN at 500 eV (PAW, Γ point, dipole correction) then relaxed it for up to 12 steps, towards 0.12 eV/Å. Atoms tagged 0 stayed where the potentials put them, and those tagged 2 moved as one body. The undoped stacks' and crystalline oxides' values were calculated beforehand in the DFT code, with the same PAW files. A threshold shift is the vacuum step of a blank, which is the same stack with a layer of HfO₂, less this stack's. The blank's layer has as many cations as this one. What HSE06 adds to the blank is taken from a blank with eight. No cell was tested for whether bonds still join the silica to the hafnia.", "check_against_measurements": "At this dose the method failed its check. With La, Al and Y, mean shifts from the blank were 0.165 V off, where predicting no shift gives 0.166, though the three came out in the measured order. From the stack with no layer, which wasn't the check's zero, they were 0.05 V off. The measured values were interpolated or scaled from other doses, and the other elements and quantities are unchecked at this one. No measured shift was compared for Ga. No measured shift was compared for Sn.", "limits": "There is no silicon channel, gate metal or fixed charge, and the layer was put at the interface by hand. The potentials have no explicit long-range electrostatics. PET-MAD's energies favour large dipoles more than r²SCAN's do, so it probably exaggerates differences between layers. The slab's free faces can set its gap. The melt's height is fixed by an assumed volume for each oxide, which the added thickness mostly repeats.", "note": "This is one small glass. Its step scatters from glass to glass by 0.6 to 1.2 V, depending on the layer, so only the mean of many is a prediction. A state's shares are as the DFT code divides it among the atoms, and another division would give other shares.", "zero_of_the_shifts": "The blank only adds HfO₂ to HfO₂, which should shift nothing, yet its vacuum step lies 0.21 ± 0.05 V from that of the stack with no layer, for an unknown cause. So the zero of these shifts is unsure by about that much, and those from the blank were mostly more negative than the measured ones.", "threshold_shift_of_all_cells_V": {"mean": 0.028, "standard_error": 0.079, "cells": 119, "mean_from_the_stack_with_no_layer": 0.277}, "r2SCAN": {"vacuum_step_hafnia_less_silica_eV": -1.353, "slab_gap_eV": 3.206, "highest_filled_state_shares": {"Si": 0.0, "O": 0.93, "Hf": 0.04, "Sn": 0.0, "Ga": 0.02}, "lowest_empty_state_shares": {"Si": 0.05, "O": 0.57, "Hf": 0.07, "Sn": 0.29, "Ga": 0.02}, "threshold_shift_V": -0.205, "largest_force_left_eV_per_angstrom": 0.08, "dopants": {"Ga": {"effective_coordination_number": 4.46, "oxygen_bond_angstrom": 1.931, "share_of_its_oxygens_on_Si": 0.1, "share_of_its_oxygens_on_Hf": 0.9}, "Sn": {"effective_coordination_number": 5.15, "oxygen_bond_angstrom": 2.059, "share_of_its_oxygens_on_Si": 0.73, "share_of_its_oxygens_on_Hf": 0.55}}, "Si_O_Si_bridges": 43, "oxygens_on_one_Si": 10, "O_O_bonds": 0}, "structure_from_the_learned_potentials": {"cell_angstrom": [10.5, 10.5, 28.0], "elements": "Si O Si O Si O Si Si O O O Si O Si O O O Si O O O O Si O Si O O O O Si O O O O O O Si Si Si Si Si O O O O O Si O O O O O O O O O Si O O O Si Si O O O Si O Si O O Si Si O O Hf Hf O O Hf O Hf O O O O Hf Hf O Hf O Hf O O Hf O O O O O Hf O Hf O O O O Hf O O O O Hf O O Hf O O Hf Hf O O Hf O Hf Hf O Hf O O O Hf O O O Hf O O O O O O Hf Hf O O O Sn O O O O Sn Ga Ga O", "tags": "01010000111111011111110110011001001011101000011110000010000101001101001012122112212112211222111221112121111122121111221112221212122122122212122211111111111", "positions_angstrom": [[3.743, 9.258, 7.371], [1.942, 5.328, 11.796], [0.996, 9.025, 6.529], [5.738, 3.024, 11.07], [5.669, 6.847, 7.537], [3.729, 0.395, 7.584], [1.188, 6.043, 6.21], [9.689, 3.949, 5.978], [7.539, 9.483, 12.644], [1.21, 1.792, 11.264], [3.563, 3.995, 13.246], [8.725, 1.058, 9.428], [1.065, 7.573, 10.218], [0.39, 4.887, 11.561], [6.398, 7.084, 8.962], [6.384, 8.505, 14.976], [4.721, 5.419, 11.385], [6.127, 4.555, 11.559], [0.197, 4.535, 10.001], [8.644, 10.106, 10.164], [6.68, 4.636, 13.057], [2.252, 0.206, 13.06], [3.985, 4.706, 6.331], [10.318, 3.638, 12.4], [3.836, 5.03, 14.471], [5.349, 4.508, 5.405], [6.988, 3.467, 7.239], [9.123, 2.058, 10.643], [4.469, 1.354, 15.386], [10.188, 5.199, 8.644], [9.614, 4.097, 7.606], [10.032, 8.889, 12.086], [8.946, 6.193, 8.928], [3.477, 3.138, 6.57], [3.205, 3.518, 10.554], [4.702, 2.614, 8.651], [3.363, 4.595, 11.73], [8.494, 9.094, 11.401], [4.427, 2.496, 10.259], [4.295, 1.884, 7.267], [10.226, 2.1, 11.852], [2.595, 9.152, 6.222], [4.532, 5.652, 7.582], [8.241, 4.316, 5.273], [0.747, 9.041, 8.14], [3.823, 1.106, 10.911], [0.561, 7.618, 11.757], [8.027, 7.684, 10.837], [10.188, 6.276, 12.003], [8.18, 1.117, 6.235], [0.695, 7.567, 5.863], [9.844, 1.242, 8.244], [0.072, 10.287, 6.041], [0.232, 5.026, 5.392], [1.836, 9.959, 10.504], [2.716, 5.594, 5.806], [6.854, 4.629, 6.088], [5.634, 1.477, 6.454], [7.288, 1.22, 8.646], [9.863, 1.074, 13.042], [9.772, 1.103, 6.593], [7.735, 8.669, 14.074], [5.046, 8.304, 7.034], [3.22, 8.6, 8.764], [7.224, 5.149, 10.537], [7.645, 6.516, 9.81], [6.85, 6.189, 6.597], [1.737, 8.799, 9.396], [0.929, 5.877, 7.821], [10.278, 2.436, 5.794], [2.342, 0.657, 11.458], [7.044, 1.832, 7.15], [4.268, 10.006, 17.229], [3.057, 3.098, 20.714], [5.358, 1.419, 17.188], [1.808, 6.59, 22.301], [5.912, 4.844, 22.724], [1.708, 5.193, 18.497], [2.983, 10.081, 18.681], [0.662, 4.84, 22.727], [1.809, 3.092, 22.3], [4.163, 1.348, 19.03], [8.306, 3.091, 20.715], [6.922, 6.167, 16.502], [5.146, 4.606, 15.317], [9.72, 8.34, 21.196], [7.058, 3.092, 22.301], [4.407, 6.754, 17.112], [2.728, 3.184, 18.566], [0.664, 8.34, 22.721], [4.471, 8.344, 21.196], [5.586, 10.094, 20.911], [4.19, 4.915, 19.073], [5.481, 4.783, 17.374], [1.236, 0.649, 15.509], [0.664, 1.342, 22.724], [8.306, 6.595, 20.714], [9.477, 1.389, 19.007], [0.89, 8.414, 15.209], [5.626, 8.549, 16.825], [3.105, 4.845, 22.673], [8.18, 6.515, 18.486], [0.334, 6.588, 20.911], [3.623, 9.084, 14.983], [4.097, 3.207, 17.237], [6.755, 10.325, 16.932], [8.05, 10.16, 18.525], [1.784, 8.35, 18.044], [0.336, 3.092, 20.91], [3.055, 10.091, 20.713], [9.688, 10.134, 17.186], [9.721, 4.84, 21.198], [1.287, 3.241, 17.117], [6.945, 4.923, 18.811], [0.153, 1.529, 17.224], [4.139, 8.371, 19.179], [8.356, 1.346, 22.672], [1.807, 10.09, 22.298], [0.037, 8.301, 17.105], [1.693, 1.155, 18.459], [6.991, 8.222, 18.324], [9.721, 1.343, 21.197], [5.913, 1.342, 22.726], [7.057, 6.593, 22.3], [8.002, 3.049, 18.594], [3.106, 8.342, 22.671], [3.074, 6.673, 18.617], [3.105, 1.344, 22.666], [9.462, 8.259, 18.976], [8.352, 4.843, 22.669], [4.471, 4.843, 21.197], [9.453, 4.794, 19.086], [8.356, 8.343, 22.673], [8.305, 10.094, 20.715], [2.629, 7.546, 14.443], [5.585, 3.093, 20.912], [3.056, 6.593, 20.714], [5.914, 8.345, 22.723], [9.351, 3.13, 17.055], [0.332, 10.091, 20.911], [9.803, 6.399, 17.086], [4.473, 1.342, 21.195], [7.059, 10.092, 22.302], [5.585, 6.594, 20.909], [4.474, 6.503, 13.933], [8.022, 7.097, 13.756], [0.209, 10.103, 14.076], [6.938, 1.319, 18.893], [1.801, 7.903, 12.718], [6.602, 3.067, 17.079], [2.487, 5.612, 15.152], [6.525, 6.026, 14.477], [0.113, 4.671, 17.592], [3.121, 0.358, 14.823], [8.98, 9.392, 14.81]]}, "structure_after_r2SCAN": {"cell_angstrom": [10.5, 10.5, 28.0], "elements": "Si O Si O Si O Si Si O O O Si O Si O O O Si O O O O Si O Si O O O O Si O O O O O O Si Si Si Si Si O O O O O Si O O O O O O O O O Si O O O Si Si O O O Si O Si O O Si Si O O Hf Hf O O Hf O Hf O O O O Hf Hf O Hf O Hf O O Hf O O O O O Hf O Hf O O O O Hf O O O O Hf O O Hf O O Hf Hf O O Hf O Hf Hf O Hf O O O Hf O O O Hf O O O O O O Hf Hf O O O Sn O O O O Sn Ga Ga O", "tags": "01010000111111011111110110011001001011101000011110000010000101001101001012122112212112211222111221112121111122121111221112221212122122122212122211111111111", "positions_angstrom": [[3.743, 9.258, 7.371], [1.916, 5.467, 11.665], [0.996, 9.025, 6.529], [5.691, 3.115, 11.06], [5.669, 6.847, 7.537], [3.729, 0.395, 7.584], [1.188, 6.043, 6.21], [9.689, 3.949, 5.978], [7.601, 9.632, 12.606], [1.126, 1.871, 11.187], [3.511, 4.13, 13.077], [8.725, 1.111, 9.422], [1.075, 7.65, 10.267], [0.367, 4.978, 11.558], [6.398, 7.084, 8.962], [6.318, 8.958, 14.922], [4.711, 5.532, 11.248], [6.086, 4.645, 11.527], [0.165, 4.561, 10.016], [8.734, 10.17, 10.161], [6.56, 4.765, 13.05], [2.099, 0.325, 13.037], [3.985, 4.706, 6.331], [10.315, 3.726, 12.403], [3.644, 5.203, 14.273], [5.349, 4.508, 5.405], [6.988, 3.467, 7.239], [9.053, 2.185, 10.592], [4.134, 1.908, 15.189], [10.188, 5.199, 8.644], [9.614, 4.097, 7.606], [10.063, 8.961, 12.107], [8.946, 6.193, 8.928], [3.477, 3.138, 6.57], [3.175, 3.627, 10.427], [4.702, 2.614, 8.651], [3.332, 4.736, 11.569], [8.543, 9.161, 11.385], [4.389, 2.57, 10.25], [4.295, 1.884, 7.267], [10.159, 2.215, 11.799], [2.595, 9.152, 6.222], [4.532, 5.652, 7.582], [8.241, 4.316, 5.273], [0.747, 9.041, 8.14], [3.758, 1.224, 10.95], [0.601, 7.674, 11.817], [8.048, 7.763, 10.812], [10.173, 6.359, 12.036], [8.18, 1.117, 6.235], [0.695, 7.567, 5.863], [9.844, 1.242, 8.244], [0.072, 10.287, 6.041], [0.232, 5.026, 5.392], [1.837, 10.047, 10.456], [2.716, 5.594, 5.806], [6.854, 4.629, 6.088], [5.634, 1.477, 6.454], [7.288, 1.22, 8.646], [9.747, 1.181, 12.964], [9.772, 1.103, 6.593], [7.656, 8.854, 14.052], [5.046, 8.304, 7.034], [3.22, 8.6, 8.764], [7.258, 5.21, 10.578], [7.664, 6.562, 9.815], [6.85, 6.189, 6.597], [1.742, 8.84, 9.404], [0.929, 5.877, 7.821], [10.278, 2.436, 5.794], [2.266, 0.754, 11.432], [7.044, 1.832, 7.15], [3.599, 10.63, 16.936], [2.529, 3.694, 20.509], [4.848, 2.01, 17.061], [1.28, 7.186, 22.095], [5.383, 5.44, 22.519], [1.182, 5.805, 18.23], [2.406, 10.657, 18.477], [0.134, 5.437, 22.522], [1.281, 3.688, 22.095], [3.655, 1.898, 18.845], [7.778, 3.687, 20.51], [6.467, 6.596, 16.389], [4.909, 4.86, 15.213], [9.192, 8.936, 20.991], [6.53, 3.688, 22.096], [3.733, 7.35, 16.733], [2.177, 3.789, 18.364], [0.136, 8.937, 22.516], [3.943, 8.94, 20.991], [5.058, 10.69, 20.706], [3.655, 5.552, 18.862], [4.988, 5.324, 17.252], [0.984, 0.907, 15.471], [0.136, 1.938, 22.518], [7.777, 7.191, 20.509], [9.002, 1.995, 18.816], [0.885, 8.702, 15.228], [5.111, 9.186, 16.485], [2.577, 5.442, 22.467], [7.648, 7.087, 18.286], [-0.194, 7.185, 20.706], [3.687, 9.402, 14.832], [3.563, 3.773, 17.063], [6.166, 10.892, 16.762], [7.515, 10.67, 18.332], [1.206, 8.952, 17.938], [-0.192, 3.688, 20.705], [2.527, 10.688, 20.508], [9.121, 10.725, 16.991], [9.193, 5.436, 20.992], [0.744, 3.81, 16.911], [6.419, 5.496, 18.7], [-0.367, 2.076, 17.053], [3.634, 8.975, 18.938], [7.828, 1.942, 22.467], [1.279, 10.687, 22.092], [-0.499, 8.876, 16.836], [1.171, 1.783, 18.299], [6.459, 8.765, 18.077], [9.193, 1.939, 20.992], [5.385, 1.938, 22.521], [6.529, 7.189, 22.094], [7.52, 3.608, 18.427], [2.578, 8.938, 22.466], [2.528, 7.3, 18.405], [2.577, 1.94, 22.46], [8.925, 8.845, 18.751], [7.824, 5.44, 22.464], [3.943, 5.44, 20.992], [8.951, 5.369, 18.871], [7.828, 8.939, 22.467], [7.777, 10.69, 20.51], [2.599, 7.758, 14.603], [5.057, 3.689, 20.707], [2.528, 7.189, 20.509], [5.386, 8.941, 22.518], [8.824, 3.676, 16.846], [-0.196, 10.687, 20.706], [9.287, 6.985, 16.873], [3.945, 1.938, 20.99], [6.531, 10.689, 22.096], [5.056, 7.19, 20.704], [4.331, 6.703, 13.775], [7.811, 7.262, 13.756], [0.2, 10.264, 13.948], [6.462, 1.859, 18.718], [1.796, 7.964, 12.818], [6.087, 3.628, 17.01], [2.282, 5.752, 14.905], [6.292, 6.205, 14.383], [-0.426, 5.245, 17.351], [2.915, 0.648, 14.915], [9.009, 9.406, 14.808]]}, "run_times": ["melt and quench of 2 cells with the learned potential PET-MAD, 64 runs (155 atoms): 1,915 to 4,981 s each on 4 vCPUs (AMD EPYC, Intel Xeon).", "r²SCAN relaxation, 128 runs (155 atoms): 108 to 999 s each on 16 vCPUs (AMD EPYC, Intel Xeon).", "HSE06 single point, 4 runs (155 atoms): 549 to 798 s each on 16 vCPUs (AMD EPYC, Intel Xeon)."]}